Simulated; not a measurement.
{"formula": "Hf2Au", "space_group": "I4/mmm", "property": "relaxed structure and ground state", "method": {"name": "SCAN", "program": "VASP 6.6.1", "in_general": "The crystal is relaxed with density functional theory in VASP, a plane-wave PAW code, using SCAN, a meta-GGA functional, with spin. DFT starts from a learned potential's guess (PET-MAD or PET-OMat) where that lies near the starting structure, and from the starting structure too where the guess goes far. A few collinear magnetic orders are tried wherever a moment survives, and the relaxation keeps the starting symmetry unless such an order lowers it. All this is at 0 K, for perfectly ordered crystals, without zero-point energy, spin–orbit coupling, a Hubbard U or long-range dispersion forces. VASP gives the energies, forces and stresses, and our own optimiser moves the atoms and the cell, with the stress corrected for the finite cutoff."}, "structure": {"cell": {"a": 3.206, "c": 11.483}, "sites": [["Hf", "4e", 0, 0, 0.3388], ["Au", "2a", 0, 0, 0]], "relaxed_in": "SCAN", "starting_structure": "a measured one from the Crystallography Open Database", "before_relaxation": {"space_group": "I4/mmm", "cell": {"a": 3.231, "c": 11.606}, "sites": [["Hf", "4e", 0, 0, 0.34], ["Au", "2a", 0, 0, 0]]}}, "values": {"volume_Å3_per_atom": 19.67, "density_g_per_cm3": 15.58, "formation_energy_eV_per_atom": -0.566, "band_gap_eV": 0.0, "magnetic_order": "none"}, "measured": ["Measured at an unlisted temperature: a = 3.231 Å and c = 11.606 Å (Transactions of the Metallurgical Society of AIME 224, 195, 1962; COD 1510176). The relaxed volume is 2.6% smaller. In the measured cell, the relaxed fractional coordinates put every atom within 0.02 Å of its measured place."], "notes_on_the_results": {"notes": ["Relaxed Hf₂Au: space group I4/mmm, 3 atoms in the primitive cell, 19.67 Å³ per atom, 15.58 g/cm³", "Neighbours: Hf has 4 Au at 2.93 Å and 9 Hf (4 at 3.05, 4 at 3.21 and 1 at 3.70 Å). Au has 8 Hf at 2.93 Å and 4 Au at 3.21 Å [cuboctahedron].", "Formation energy: −0.566 eV per atom, from hcp Hf (space group P6_3/mmc) and fcc Au (space group Fm-3m).", "Magnetism: no moments. No lower state came from starting with parallel spins. The first, coarse run had moments, which died in the relaxation.", "Band gap (SCAN): none, so it is a metal. The density of states at the Fermi level, averaged over about 0.1 eV, is 0.35 per eV per atom."]}, "run_times": {"this_calculation": ["VASP, SCAN single point, 3 runs (3 atoms, light settings): from 51 s (400 k-points) to 2.3 min (400 k-points, spin-polarised) on 4 vCPUs (AMD EPYC), summing to 4.4 min.", "The learned potential PET-OMat, finite-difference Hessian to precondition DFT's relaxation, 3 runs (3 atoms): 10 to 11 s each on 4 vCPUs (AMD EPYC), summing to 31 s.", "VASP, SCAN relaxation, 3 runs (3 atoms, 4 steps): from 3.3 min (1,944 k-points) to 5.7 min (400 k-points, spin-polarised) on 16 vCPUs (AMD EPYC), summing to 12 min.", "VASP, SCAN single point with band energies (3 atoms, 800 k-points, bands at 172 k-points): 2.7 min on 4 vCPUs (AMD EPYC).", "Together these used 3.8 vCPU-hours."]}}